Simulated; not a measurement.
{"formula": "Ti2IrGa", "space_group": "F-43m", "property": "Mössbauer parameters", "of": {"nucleus": "193Ir"}, "method": {"name": "r²SCAN", "program": "dft", "known_error": "In our tests its isomer shifts missed 7 measured ones by 0.12 mm/s on average, of a range of 2.5, but none was in an alloy."}, "notes": ["The parameters are for atoms at rest. They are calculated with harder PAW data than usual. Velocities are for the γ ray of 73 keV.", "The hyperfine field rests on the calculated magnetic order, leaves out its orbital and dipolar parts, which can be as large, and isn't given as a value. It has hardly been tested at this nucleus, and may be several times off.", "The isomer shift is against Ir metal, from the density at the nucleus by a straight line that is fitted to the measured shifts of 7 sites. So few sites make the known error itself unsure, and five of them are complex ions, which we calculated in salts of our own choice.", "The values leave out spin–orbit coupling.", "The remaining notes are on the crystal's structure and ground state.", "r²SCAN can give a metal moments that are too large, or that the real one lacks, and can choose the wrong order."], "structure": {"cell": {"a": 6.209}, "sites": [["Ti", "4a", 0, 0, 0], ["Ti", "4c", 0.25, 0.25, 0.25], ["Ir", "4b", 0.5, 0.5, 0.5], ["Ga", "4d", 0.75, 0.75, 0.75]], "relaxed_in": "r²SCAN", "starting_structure": "a calculated one from the Open Quantum Materials Database"}, "values": {"sites": {"Ir": {"isomer_shift_mm_per_s": 0.39, "quadrupole_splitting_mm_per_s": 0, "contact_hyperfine_field_T": null}}}, "ground_state": {"method": "r²SCAN", "program": "dft", "energy_above_hull_meV_per_atom": 38, "magnetic_order": "ferromagnetic"}, "notes_on_the_results": {"notes": ["At Ir the calculation gives a contact hyperfine field of −58.5 T, counted as positive along the crystal's net spin moment.", "By Löwdin's projections, Ir's d orbitals hold 7.99 electrons. These counts move charge from anions to cations, so they compare only between sites with like neighbours, and to about 0.03 electron."]}, "run_times": {"this_property": ["r²SCAN single point with electric field gradients (4 atoms, 26×26×26 k-mesh, spin-polarised, 800 eV cutoff): 3.3 min on 16 vCPUs (Intel Xeon).", "r²SCAN single point with electric field gradients (4 atoms, 19×19×19 k-mesh, spin-polarised, 800 eV cutoff): 3.5 min on 4 vCPUs (Intel Xeon).", "r²SCAN single point (4 atoms, 15×15×15 k-mesh, spin-polarised): 74 s on 4 vCPUs (Intel Xeon).", "Together these used 72 vCPU-minutes."]}}